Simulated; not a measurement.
{"material": "Cmcm ZrSi₂(021) on P6₃/mmc Cr₂AlC(0001)", "family": "joints between two conductors", "design": {"substrate": "Cr2AlC", "film": "ZrSi2", "fit": 1}, "method": "One abrupt interface between two stoichiometric slabs in vacuum, at 0 K, with the film strained to the substrate. Indices are on the axes of each space group's standard setting. Each crystal was relaxed beforehand in r²SCAN+rVV10 in VASP. The learned potential PET-MAD ranked its faces and endings, and with D3 chose the arrangement, and but for magnetic metals and some other magnets set the film's thinning and inner displacements and each slab's far face, which DFT holds as they are. r²SCAN+rVV10 in our DFT code (PAW, 480 eV, dipole correction) relaxed up to 6 Å on each side of the interface, and the same atoms of each slab alone, for up to three pairs of endings. The values are those of the pair with the highest work of separation less the cost of its two cuts, which is the potential's less what the bare slabs gain in DFT.", "check_against_measurements": {"summary": "The works were compared with published values for 30 pairs. The 6 pairs of solid elements, whose values rest on estimated surface energies, were 0.27 J/m² off (root mean square), but the 24 of a metal on a carbide, nitride or boride, mostly measured as liquid drops and then raised by 28% (the median by which the solid metals' calculated surface energies exceed their liquids' measured surface tensions), were 1.3 J/m² too high on average, and their differences hardly beat predicting none (1.15 against 1.26 J/m²). The work functions of 41 faces, nearly all of elements, were 0.31 eV off, and 0.11 eV too low on average. Works between other compounds, and the distance, are unchecked. About a fifth of the library was added after this comparison: most of its magnets, ordered alloys and semimetals, every crystal of over 24 atoms, and those with Pr, Nd or a noble gas.", "properties": {"work of separation": {"bar": "missed, with an error in a change of 1.18 J/m², against a bar of 0.45 and 1.44 for predicting no change", "least_change_taken_as_resolved": "1.45 J/m²"}, "contact potential": {"bar": "missed, with an error in a change of 0.41 eV, against a bar of 0.30 and 0.82 for predicting no change", "least_change_taken_as_resolved": "0.45 eV"}}}, "warnings": ["Cr₂AlC is taken to have no magnetic order, and so has no spin here, whether or not r²SCAN would give it a moment.", "Nothing tests how far the two crystals would react in time, or whether this interface could be grown. Other faces, endings or oxygen contents can give very different values."], "substrate": {"formula": "Cr2AlC", "space_group": "P6_3/mmc", "lattice_lengths_A": [2.824, 2.824, 12.603], "face": "(0001)", "cells_in_the_ending": 1, "outer_planes_before_relaxing": "Cr, C at 1.1 Å, Cr at 2.1 Å", "on_the_relaxed_bare_face": "each element's outermost atom lies at a depth of 0.0 Å for Cr, 1.0 Å for C and 4.2 Å for Al", "bare_work_function_eV": 4.73}, "film": {"formula": "ZrSi2", "space_group": "Cmcm", "lattice_lengths_A": [3.682, 14.811, 3.664], "face": "(021)", "cells_in_the_ending": 1, "outer_planes_before_relaxing": "Si, Si at 0.3 Å, Zr₂ at 1.2 Å, Si at 2.0 Å", "on_the_relaxed_bare_face": "each element's outermost atom lies at a depth of 0.0 Å for Si and 1.1 Å for Zr", "note": "The lattice lengths are the unstrained crystal's, and the bare levels the strained film's.", "bare_work_function_eV": 4.89}, "fit": "2 cells of ZrSi₂(021) on 9 of Cr₂AlC(0001), with [100] along [5-4-10], in 62.2 Å² and 120 atoms; the film is strained by +2.8% and −0.6% in the plane and −0.4% along its normal", "values": {"work_of_separation_J_per_m2": 4.41, "shortest_distance_across_A": 2.24, "contact_potential_eV": 0.16}, "standard_errors": {}, "definitions": {"work_of_separation_J_per_m2": "The energy to part the interface into two relaxed slabs, with the film still strained.", "shortest_distance_across_A": "The shortest distance between an atom of the substrate and one of the film.", "contact_potential_eV": "The film's work function less the substrate's, on the bare faces that join."}, "search": ["the learned potential PET-MAD, with D3's dispersion, relaxed 32 placings of 2 pairs of endings, and has a work of separation of 4.50 J/m² for this one", "Cr₂AlC ends, before relaxing and in one cell of its face, in Cr, C at 1.1 Å, Cr at 2.1 Å", "ZrSi₂ ends, before relaxing and in one cell of its face, in Si, Si at 0.3 Å, Zr₂ at 1.2 Å, Si at 2.0 Å"], "other_endings": [], "bonding": "shortest distance across 2.24 Å (Si–Cr, the film's atom first); contacts within 1.17 times their covalent radii and 0.7 Å of both atoms' shortest: Si–Cr 17.7 per nm² at 2.24–2.61 Å, Zr–Cr 3.2 per nm² at 2.88–3.09 Å", "structure": {"cell_A": [[-1.412, 7.338, 0.0], [-8.473, 0.0, 0.0], [0.0, 0.0, 38.4]], "symbols": "Al Cr C Cr Al Cr C Cr Al Cr C Cr Al Cr C Cr Al Cr C Cr Al Cr C Cr Al Cr C Cr Al Cr C Cr Al Cr C Cr Al Cr C Cr Al Cr C Cr Al Cr C Cr Al Cr C Cr Al Cr C Cr Al Cr C Cr Al Cr C Cr Al Cr C Cr Al Cr C Cr Si Si Zr Zr Si Si Si Si Zr Zr Si Si Si Si Zr Zr Si Si Si Si Zr Zr Si Si Si Si Zr Zr Si Si Si Si Zr Zr Si Si Si Si Zr Zr Si Si Si Si Zr Zr Si Si", "substrate_atoms": 72, "positions_from_the_learned_potential_A": [[-5.65, 1.64, 7.02], [-4.24, 0.82, 9.19], [-5.65, 0.0, 10.25], [-5.65, 1.63, 11.33], [-4.24, 0.83, 13.43], [-5.67, 1.66, 15.55], [-5.66, 0.03, 16.58], [-4.17, 0.82, 17.58], [-7.07, 4.08, 7.02], [-5.65, 3.26, 9.19], [-7.06, 2.45, 10.25], [-7.06, 4.08, 11.33], [-5.65, 3.26, 13.43], [-7.07, 4.04, 15.55], [-7.06, 2.43, 16.68], [-5.63, 3.25, 17.75], [-8.48, 6.53, 7.02], [-7.06, 5.71, 9.19], [-8.47, 4.9, 10.25], [-8.47, 6.52, 11.33], [-7.07, 5.7, 13.43], [-8.5, 6.54, 15.54], [-8.49, 4.89, 16.63], [-7.08, 5.75, 17.59], [-2.83, 1.64, 7.02], [-1.41, 0.82, 9.19], [-2.82, 0.0, 10.25], [-2.82, 1.63, 11.33], [-1.41, 0.81, 13.43], [-2.8, 1.66, 15.51], [-4.23, 7.3, 16.52], [-1.46, 0.75, 17.62], [-4.24, 4.08, 7.02], [-2.82, 3.26, 9.19], [-4.24, 2.45, 10.25], [-4.24, 4.08, 11.33], [-2.82, 3.27, 13.43], [-4.22, 4.06, 15.55], [-4.21, 2.46, 16.62], [-2.75, 3.29, 17.71], [-5.65, 6.53, 7.02], [-4.24, 5.71, 9.19], [-5.65, 4.9, 10.25], [-5.65, 6.52, 11.33], [-4.23, 5.7, 13.42], [-5.66, 6.52, 15.49], [-5.66, 4.88, 16.54], [-4.31, 5.69, 17.66], [-8.48, 1.64, 7.02], [-7.06, 0.82, 9.19], [-8.47, 0.0, 10.25], [-8.47, 1.63, 11.33], [-7.06, 0.82, 13.43], [-8.45, 1.63, 15.56], [-1.43, 7.33, 16.6], [-7.09, 0.8, 17.8], [-1.42, 4.08, 7.02], [-8.47, 3.26, 9.19], [-1.41, 2.45, 10.25], [-1.41, 4.08, 11.33], [-8.48, 3.25, 13.44], [-1.41, 4.08, 15.55], [-1.4, 2.43, 16.63], [-8.5, 3.26, 17.71], [-2.83, 6.53, 7.02], [-1.41, 5.71, 9.19], [-2.82, 4.9, 10.25], [-2.82, 6.52, 11.33], [-1.41, 5.7, 13.43], [-2.81, 6.47, 15.53], [-2.82, 4.89, 16.67], [-1.38, 5.72, 17.73], [-1.58, 0.27, 31.38], [-6.28, 1.17, 30.91], [-4.38, 5.4, 30.32], [-9.36, 6.18, 30.15], [-6.65, 6.81, 29.47], [-1.77, 0.23, 29.07], [-8.09, 0.74, 28.15], [-5.44, 5.16, 27.72], [-2.77, 5.76, 27.07], [-7.69, 6.57, 26.81], [-5.01, 7.17, 26.14], [-0.22, 0.58, 25.8], [-6.54, 1.09, 24.85], [-3.86, 5.5, 24.5], [-1.18, 6.11, 23.81], [-6.11, 6.92, 23.58], [-2.01, 0.18, 22.88], [-7.11, 0.92, 22.51], [-5.67, 5.14, 21.66], [-2.27, 5.85, 21.2], [-8.07, 6.44, 20.49], [-4.49, 7.3, 20.28], [-0.42, 0.54, 19.72], [-5.36, 1.38, 19.4], [-2.29, 3.94, 31.38], [-6.98, 4.84, 30.91], [-3.67, 1.73, 30.32], [-8.65, 2.52, 30.15], [-5.95, 3.14, 29.47], [-2.48, 3.9, 29.07], [-8.8, 4.41, 28.15], [-4.73, 1.49, 27.72], [-2.07, 2.09, 27.07], [-6.98, 2.9, 26.81], [-4.31, 3.5, 26.14], [-0.93, 4.25, 25.8], [-7.24, 4.76, 24.85], [-3.16, 1.83, 24.5], [-0.47, 2.44, 23.83], [-5.4, 3.25, 23.57], [-2.71, 3.86, 22.91], [-7.84, 4.6, 22.5], [-4.93, 1.42, 21.65], [-1.59, 2.18, 21.3], [-7.35, 2.8, 20.55], [-3.83, 3.61, 20.36], [-1.24, 4.04, 19.62], [-5.91, 5.04, 19.39]], "relaxed_positions_A": [[-5.65, 1.64, 7.02], [-4.24, 0.82, 9.19], [-5.65, 0.0, 10.25], [-5.65, 1.63, 11.33], [-4.25, 0.83, 13.41], [-5.67, 1.65, 15.51], [-5.66, 0.02, 16.55], [-4.2, 0.81, 17.53], [-7.07, 4.08, 7.02], [-5.65, 3.26, 9.19], [-7.06, 2.45, 10.25], [-7.06, 4.08, 11.33], [-5.66, 3.27, 13.42], [-7.07, 4.05, 15.5], [-7.06, 2.43, 16.63], [-5.64, 3.24, 17.7], [-8.48, 6.53, 7.02], [-7.06, 5.71, 9.19], [-8.47, 4.9, 10.25], [-8.47, 6.52, 11.33], [-7.08, 5.7, 13.41], [-8.5, 6.55, 15.5], [-8.49, 4.89, 16.57], [-7.08, 5.73, 17.53], [-2.83, 1.64, 7.02], [-1.41, 0.82, 9.19], [-2.82, 0.0, 10.25], [-2.82, 1.63, 11.33], [-1.41, 0.81, 13.42], [-2.81, 1.66, 15.48], [-4.24, 7.3, 16.5], [-1.45, 0.76, 17.56], [-4.24, 4.08, 7.02], [-2.82, 3.26, 9.19], [-4.24, 2.45, 10.25], [-4.24, 4.08, 11.33], [-2.83, 3.28, 13.41], [-4.23, 4.07, 15.52], [-4.22, 2.46, 16.58], [-2.76, 3.3, 17.65], [-5.65, 6.53, 7.02], [-4.24, 5.71, 9.19], [-5.65, 4.9, 10.25], [-5.65, 6.52, 11.33], [-4.24, 5.7, 13.41], [-5.67, 6.53, 15.45], [-5.66, 4.89, 16.51], [-4.32, 5.69, 17.62], [-8.48, 1.64, 7.02], [-7.06, 0.82, 9.19], [-8.47, 0.0, 10.25], [-8.47, 1.63, 11.33], [-7.07, 0.83, 13.42], [-8.46, 1.64, 15.52], [-1.43, 7.34, 16.56], [-7.09, 0.81, 17.74], [-1.42, 4.08, 7.02], [-8.47, 3.26, 9.19], [-1.41, 2.45, 10.25], [-1.41, 4.08, 11.33], [-8.48, 3.26, 13.41], [-1.42, 4.08, 15.5], [-1.4, 2.44, 16.59], [-8.5, 3.27, 17.63], [-2.83, 6.53, 7.02], [-1.41, 5.71, 9.19], [-2.82, 4.9, 10.25], [-2.82, 6.52, 11.33], [-1.42, 5.71, 13.41], [-2.82, 6.48, 15.49], [-2.83, 4.89, 16.62], [-1.39, 5.73, 17.66], [-1.57, 0.28, 31.39], [-6.26, 1.17, 30.91], [-4.36, 5.4, 30.32], [-9.34, 6.19, 30.16], [-6.64, 6.82, 29.47], [-1.76, 0.24, 29.07], [-8.08, 0.75, 28.16], [-5.42, 5.16, 27.73], [-2.76, 5.76, 27.07], [-7.68, 6.57, 26.81], [-5.0, 7.18, 26.15], [-0.21, 0.59, 25.8], [-6.53, 1.1, 24.85], [-3.85, 5.51, 24.5], [-1.17, 6.12, 23.8], [-6.1, 6.93, 23.56], [-1.99, 0.2, 22.87], [-7.1, 0.93, 22.5], [-5.67, 5.13, 21.62], [-2.23, 5.86, 21.15], [-8.04, 6.46, 20.46], [-4.5, 7.31, 20.25], [-0.39, 0.53, 19.63], [-5.37, 1.4, 19.35], [-2.27, 3.95, 31.39], [-6.97, 4.84, 30.91], [-3.66, 1.73, 30.32], [-8.64, 2.52, 30.16], [-5.94, 3.15, 29.47], [-2.47, 3.91, 29.07], [-8.78, 4.41, 28.16], [-4.72, 1.49, 27.73], [-2.05, 2.09, 27.07], [-6.97, 2.9, 26.81], [-4.29, 3.51, 26.15], [-0.91, 4.25, 25.8], [-7.23, 4.77, 24.85], [-3.14, 1.84, 24.5], [-0.45, 2.45, 23.82], [-5.4, 3.26, 23.56], [-2.7, 3.84, 22.9], [-7.82, 4.61, 22.5], [-4.92, 1.44, 21.6], [-1.54, 2.18, 21.24], [-7.33, 2.8, 20.51], [-3.82, 3.63, 20.31], [-1.24, 4.04, 19.54], [-5.9, 5.05, 19.34]], "largest_force_eV_per_A": 0.069}, "run_times": ["structure search with the learned potential PET-MAD and D3 (120 atoms): 199 s on 16 vCPUs (AMD EPYC).", "r²SCAN+rVV10 relaxation of a slab in our DFT code, 3 runs (48 to 120 atoms): 47 to 101 s each on 16 vCPUs (Intel Xeon).", "r²SCAN+rVV10 single point of a slab in our DFT code, 3 runs (48 to 120 atoms): 40 to 211 s each on 16 vCPUs (Intel Xeon)."]}